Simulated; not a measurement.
{"formula": "CsAgSb2Cl8", "space_group": "P-1", "property": "Mössbauer parameters", "of": {"nucleus": "121Sb"}, "method": {"name": "r²SCAN+rVV10", "program": "dft", "known_error": "In our tests its isomer shifts missed 16 measured ones by 0.5 mm/s on average, and its quadrupole couplings missed 83 measured ones of various elements, three of them Sb's, by 10% in the median."}, "notes": ["The parameters are for atoms at rest. Velocities are for the γ ray of 37.13 keV. The coupling is eQVzz, for the ground level's tabulated quadrupole moment Q of −543 mb (Stone, IAEA, INDC(NDS)-0833, 2021).", "The isomer shift is against InSb, from the density at the nucleus by a straight line that is fitted to the measured shifts of 16 sites. In our tests that line put InSb itself at +0.47 mm/s, and not at zero. How well it ranks similar crystals hasn't been tested.", "Spin–orbit coupling is left out, which can move the gradients at and beside Sb. In our tests it moved some heavy elements' by next to nothing, and Bi's in Bi₂Se₃ by over half.", "The remaining notes are on the crystal's structure and ground state.", "r²SCAN+rVV10 puts Cu's and Ag's filled d levels too high, so such a compound's gap is typically 1 to 2 eV too narrow, and can close."], "caution": "The crystal's structure or ground state is in some doubt; see the notes after the results.", "values": {"sites": {"Sb": {"isomer_shift_mm_per_s": -6.62, "quadrupole_coupling_mm_per_s": 9.57, "Vzz_1e21_V_per_m2": -21.8, "asymmetry": 0.41, "Vzz_axis": "at 38° to its shortest bond (to Cl)"}}}, "structure": {"cell": {"a": 5.533, "b": 8.236, "c": 8.796, "alpha": 113.92, "beta": 85.81, "gamma": 107.31}, "sites": [["Cs", "1a", 0, 0, 0], ["Ag", "1f", 0.5, 0, 0.5], ["Sb", "2i", 0.2747, 0.496, 0.6864], ["Cl", "2i", 0.0983, 0.1895, 0.6955], ["Cl", "2i", 0.1452, 0.4637, 0.3036], ["Cl", "2i", 0.3455, 0.6548, 0.979], ["Cl", "2i", 0.4719, 0.862, 0.701]], "relaxed_in": "r²SCAN+rVV10", "starting_structure": "a calculated one from the Alexandria database"}, "ground_state": {"method": "r²SCAN+rVV10", "program": "dft", "energy_above_hull_meV_per_atom": 36, "magnetic_order": "none"}, "notes_on_the_results": {"notes": ["By Löwdin's projections, Sb's valence shell holds 1.85 s and 2.06 p electrons, of which the p orbital along the axis of Vzz holds 0.81 electrons, and the two across it 0.63 each on average. These counts move charge from anions to cations, so they compare only between sites with like neighbours, and to about 0.03 electron. In our tests an imbalance of under 0.2 electron followed the gradient poorly. In a few test crystals an s electron was worth about −19 mm/s of shift, and a p electron +1.", "The remaining notes are on the crystal's structure and ground state.", "The crystal's relaxation moved far from the starting structure."]}, "run_times": {"this_property": ["r²SCAN+rVV10 single point with electric field gradients (12 atoms, 140 k-points): 20 s on 16 vCPUs (Intel Xeon).", "r²SCAN+rVV10 single point (12 atoms, 140 k-points): 18 s on 16 vCPUs (Intel Xeon).", "Together these used 10 vCPU-minutes."]}}